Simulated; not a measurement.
{"formula": "LaAu2Sn", "space_group": "P6_3/mmc", "property": "electron–phonon coupling and superconductivity", "method": {"name": "An attempt at harmonic phonons and their coupling to the electrons by linear response in PBEsol, with spin–orbit coupling", "program": "dft", "known_error": "In our tests on 11 heavy superconductors it gave 0.4 to 3.4 times the measured transition temperatures, and typically 0.8 times."}, "notes": ["The second relaxation has no spin–orbit coupling.", "It's in PBEsol since we don't run r²SCAN's linear response with spin–orbit coupling."], "values": {"electron_phonon_coupling_lambda": null, "superconducting_temperature_K": null}, "structure": {"cell": {"a": 4.76, "c": 9.847}, "sites": [["La", "2c", "1/3", "2/3", 0.25], ["Au", "4f", "1/3", "2/3", 0.5975], ["Sn", "2a", 0, 0, 0]], "relaxed_in": "r²SCAN", "starting_structure": "a calculated one from the Open Quantum Materials Database"}, "ground_state": {"method": "r²SCAN", "program": "dft", "energy_above_hull_meV_per_atom": 1, "magnetic_order": "none"}, "notes_on_the_results": {"notes": ["No value is given. In PBEsol it has an imaginary harmonic phonon, of 2.5i meV at q = (0.33, 0.33, 0) in the reciprocal axes of the cell that is given. The crystal may distort, or be held by its atoms' own motion, or the functional may be wrong. A mode this small can also come from too few k-points. In that phonon, Au has 63% of the atoms' mean square displacement, Sn 21% and La 16%. That displacement is 79% in the plane of a and b and 21% along c. Of the mean square motion between Au and its nearest neighbours (Sn, La and Au), 6% is along the bonds and the rest across them. For the linear response, the crystal was first relaxed again in PBEsol, where its volume is 3.6% smaller and its cell's proportions change by 3%."]}, "run_times": {"this_property": ["PBEsol single point, 2 runs (8 atoms): 5 s (75 k-points) and 15 s (726 k-points) on 4 vCPUs (Intel Xeon).", "PBEsol relaxation (8 atoms, 256 k-points, 5 steps): 13 s on 4 vCPUs (Intel Xeon).", "PBEsol+SOC DFPT electron–phonon coupling with its ground state, Boltzmann resistivity and Eliashberg equations, stopped early after an imaginary phonon (8 atoms, 144 k-points, 18-point q-mesh): 4.8 min on 60 vCPUs (Intel Xeon).", "Together these used 4.8 vCPU-hours."]}}